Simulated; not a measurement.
{"formula": "Cu3PSe3S", "space_group": "Cm", "property": "Seebeck coefficient against doping and temperature", "of": {"carriers": "electrons"}, "method": {"name": "Boltzmann equation at a constant relaxation time, on HSE06's bands with spin–orbit coupling, as our own script fitted them to its levels and r²SCAN's", "program": "The DFT code and BoltzTraP2 26.3.1", "known_error": "In our tests on 16 doped crystals with gaps under 1 eV in r²SCAN, it missed 66 measured coefficients by 20 μV/K in the median, and nine in ten by under 70."}, "notes": ["BoltzTraP2 interpolated the bands from 585 k-points that symmetry leaves distinct, and misses further points near the edges by about 3 meV.", "Each mass is that of one parabolic band with as many electrons and the same conductivity or Seebeck coefficient.", "The values without an axis are for grains of all orientations side by side. In so low a symmetry the axes are the conductivity's principal ones, which are found anew at each doping and temperature.", "While one sign of carrier conducts, the coefficient depends on how the relaxation time changes with energy, and not on its length. The second set of values has scattering in proportion to the density of states, which in doped crystals missed measurements by more, nearly always falling short, and sometimes had the wrong sign.", "Doping only moves the Fermi level in the static crystal's bands, which is crude at 10²¹ per cm³. Phonon drag and polarons are left out, and whether the crystal can be so doped or so heated isn't calculated.", "The remaining notes are on the crystal's structure and ground state.", "r²SCAN puts Cu's and Ag's filled d levels too high, so such a compound's gap is typically 0.6 to 1.1 eV too narrow, and can close."], "caution": "Some of these results are doubtful; see the notes after them.", "structure": {"cell": {"a": 7.631, "b": 7.695, "c": 6.525, "beta": 125.21}, "sites": [["Cu", "2a", 0, 0, 0], ["Cu", "4b", 0.0215, 0.2646, 0.5257], ["P", "2a", 0.5215, 0, 0.0083], ["Se", "2a", 0.1551, 0, 0.7593], ["Se", "4b", 0.1388, 0.2603, 0.2568], ["S", "2a", 0.6315, 0, 0.7748]], "relaxed_in": "r²SCAN", "starting_structure": "a calculated one from the Open Quantum Materials Database"}, "values": {"net_doping_per_cm3": [1e+18, 1e+19, 1e+20, 1e+21], "seebeck_coefficient_microvolt_per_K": {"300 K": [-396, -211, -94, -35], "600 K": [-526, -333, -171, -75], "900 K": [-599, -414, -234, -107]}, "seebeck_coefficient_with_scattering_by_density_of_states_microvolt_per_K": {"300 K": [-329, -144, -25, -2], "600 K": [-426, -232, -72, -8], "900 K": [-491, -300, -122, -24]}, "seebeck_coefficient_by_axis_microvolt_per_K": {"best conducting": {"300 K": [-395, -209, -90, -40], "600 K": [-523, -330, -171, -80], "900 K": [-606, -416, -237, -111]}, "second": {"300 K": [-402, -218, -105, -37], "600 K": [-543, -350, -186, -79], "900 K": [-613, -432, -249, -113]}, "third": {"300 K": [-392, -207, -87, -8], "600 K": [-509, -315, -147, -38], "900 K": [-559, -380, -197, -70]}}, "conductivity_over_relaxation_time_1e18_per_ohm_m_s": {"300 K": [0.064, 0.63, 5.5, 33], "600 K": [0.056, 0.55, 5.0, 32], "900 K": [0.047, 0.46, 4.3, 30]}, "conductivity_over_relaxation_time_by_axis_1e18_per_ohm_m_s": {"best conducting": {"300 K": [0.093, 0.92, 7.7, 49], "600 K": [0.079, 0.78, 6.9, 48], "900 K": [0.067, 0.66, 6.1, 45]}, "second": {"300 K": [0.053, 0.52, 5.2, 38], "600 K": [0.05, 0.5, 4.9, 36], "900 K": [0.046, 0.45, 4.4, 35]}, "third": {"300 K": [0.046, 0.44, 3.7, 12], "600 K": [0.037, 0.36, 3.1, 12], "900 K": [0.028, 0.27, 2.4, 11]}}, "undoped_seebeck_coefficient_microvolt_per_K": {"600 K": -36, "900 K": -13}, "undoped_seebeck_coefficient_with_scattering_by_density_of_states_microvolt_per_K": {"600 K": -384, "900 K": -299}, "undoped_seebeck_coefficient_by_axis_microvolt_per_K": {"best conducting": {"600 K": 408, "900 K": 215}, "second": {"600 K": -534, "900 K": -304}, "third": {"600 K": -208, "900 K": 31}}, "undoped_conductivity_over_relaxation_time_1e18_per_ohm_m_s": {"600 K": 9.6e-05, "900 K": 0.0074}, "undoped_conductivity_over_relaxation_time_by_axis_1e18_per_ohm_m_s": {"best conducting": {"600 K": 0.00013, "900 K": 0.0093}, "second": {"600 K": 9.7e-05, "900 K": 0.008}, "third": {"600 K": 6e-05, "900 K": 0.005}}, "undoped_carriers_of_each_sign_per_cm3": {"600 K": 920000000000000.0, "900 K": 8.5e+16}, "fermi_level_above_the_conduction_band_bottom_eV": {"300 K": [-0.05, 0.02, 0.14, 0.37], "600 K": [-0.17, -0.05, 0.1, 0.35], "900 K": [-0.33, -0.15, 0.05, 0.33]}, "conductivity_mass_in_electron_masses": {"300 K": [0.44, 0.45, 0.51, 0.86], "600 K": [0.51, 0.51, 0.57, 0.88], "900 K": [0.61, 0.61, 0.66, 0.93]}, "seebeck_mass_in_electron_masses": {"300 K": [0.47, 0.49, 0.72, 1.2], "600 K": [0.64, 0.66, 0.8, 1.3], "900 K": [0.82, 0.83, 0.92, 1.3]}, "highest_power_factor_over_relaxation_time_1e10_W_per_m_K2_s": {"300 K": 5.1, "600 K": 18, "900 K": 35}, "doping_at_that_power_factor_per_cm3": {"300 K": 2e+20, "600 K": 1e+21, "900 K": 1e+21}, "seebeck_coefficient_at_that_power_factor_microvolt_per_K": {"300 K": -76, "600 K": -75, "900 K": -107}, "with_a_coefficient_of_at_least_100_microvolt_per_K": {"highest_power_factor_over_relaxation_time_1e10_W_per_m_K2_s": {"300 K": 4.7, "600 K": 17}, "doping_at_that_power_factor_per_cm3": {"300 K": 8e+19, "600 K": 4e+20}, "seebeck_coefficient_at_that_power_factor_microvolt_per_K": {"300 K": -100, "600 K": -100}}, "gap_of_these_bands_eV": 1.1}, "ground_state": {"method": "r²SCAN", "program": "dft", "energy_above_hull_meV_per_atom": 11, "magnetic_order": "none"}, "notes_on_the_results": {"notes": ["The bands are r²SCAN's, corrected by a fit to HSE06's own levels at 52 k-points. Near the edges the fit misses a point that is left out of it by about 9 meV, on average.", "The bands have a gap of 1.10 eV, against a gap of 0.41 eV in r²SCAN with spin–orbit coupling.", "Within 0.3 eV of their bottom, the conduction bands have minima at the zone-boundary point k = (0, 1, 0) (one valley), at the zone-boundary point k = (1, 0, −0.5) (one valley, 0.10 eV higher) and at Γ (one valley, 0.13 eV higher). Here k is in the reciprocal axes of the conventional cell. Valleys with a barrier of under 15 meV between them count as one.", "The undoped crystal's own electrons and holes change the coefficient by 10 μV/K or more up to 10¹⁸ per cm³ at 900 K, and the second set's often at heavier doping and lower temperature too. Those values hang on the gap, and on giving electrons and holes the same relaxation time.", "The undoped values hang on the gap, and the coefficient above all on the assumption that electrons and holes have the same relaxation time. At 600 and 900 K they hold only for a perfect crystal, since a real one's defects can outnumber so few carriers. At 600 K the coefficient can be tens of μV/K off, since the sums count no state over 18 kT from the Fermi level. At 300 K the gap is too wide for the sums to give them.", "The highest power factor is sought among the dopings of 10¹⁷ to 10²¹ per cm³ that give the coefficient the carriers' own sign, and leave the Fermi level within 0.5 eV of the gap. At 600 and 900 K it is still rising at one of those limits. At 300 and 600 K its coefficient is under 100 μV/K in size, so the carriers' own conduction of heat would leave a poor thermoelectric.", "The remaining notes are on the crystal's structure and ground state.", "The crystal lies 11 meV per atom above another structure of this formula, one from our own calculations in space group Pmn2_1."]}, "run_times": {"this_property": ["r²SCAN+SOC single point with band energies, 10 runs (8 atoms, 128 k-points): from 20 s (bands at 10 k-points) to 65 s (bands at 101 k-points) on 16 vCPUs (AMD EPYC), summing to 6.3 min.", "Gaussian-process model of a hybrid's correction to the bands, 4 runs: 2 to 4 s each on 4 vCPUs (AMD EPYC), summing to 12 s.", "HSE06+SOC single point with band energies, 3 runs (8 atoms, 3×3×3 k-mesh, light settings): from 2.2 min (bands at 12 k-points) to 3.5 min (bands at 18 k-points) on 16 vCPUs (AMD EPYC), summing to 8.0 min.", "BoltzTraP2, band interpolation and Boltzmann transport (8 atoms, 12 bands, 585 irreducible k-points): 31 s on 4 vCPUs (AMD EPYC).", "BoltzTraP2, band interpolation and search for valleys (8 atoms, 12 bands, 585 irreducible k-points): 29 s on 4 vCPUs (AMD EPYC).", "Together these used 3.9 vCPU-hours."]}}